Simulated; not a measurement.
{"formula": "BaB12H12", "space_group": "P31c", "property": "dielectric response", "method": {"name": "r²SCAN perturbation theory, at 0 K", "program": "dft", "known_error": "In our tests against measurements, in r²SCAN, electronic permittivities of main-group and closed-shell compounds were typically 4% too high (65 crystals), and static ones under 20 were 4% off (85, mostly measured at room temperature)."}, "notes": ["Harmonic stretches of bonds to H lie several per cent above the real ones.", "The indices and the reflectance, at normal incidence, hold well below the gap and above the vibrations, and the polarisability is by Clausius and Mossotti's relation. A single permittivity is a mean over directions, and the single index and the reflectance follow from the mean electronic permittivity. The principal indices are listed lowest first, and the birefringence is their spread.", "Tensors have x along a and y in the plane of a and b, and a Born tensor is that of the atom at its site's listed position, with a row for each direction of the field. An element's sites are numbered in the structure's order.", "The listed frequencies are harmonic, at Γ and transverse, with each degenerate set given once. Stability away from Γ wasn't calculated.", "The static permittivity is for a cell that keeps its shape, so it leaves out any part from a piezoelectric strain.", "The remaining notes are on the crystal's structure and ground state.", "The gap in r²SCAN is typically 20 to 30% too narrow, by our tests."], "structure": {"cell": {"a": 7.292, "c": 11.776}, "sites": [["Ba", "2b", "1/3", "2/3", -0.0003], ["B", "6c", 0.0848, 0.4711, 0.3477], ["B", "6c", 0.1365, 0.7194, 0.4023], ["B", "6c", 0.1797, 0.5448, 0.4887], ["B", "6c", 0.2121, 0.6998, 0.2613], ["H", "6c", 0.0016, 0.7596, 0.9223], ["H", "6c", 0.0739, 0.4586, 0.5706], ["H", "6c", 0.0902, 0.4223, 0.8249], ["H", "6c", 0.1243, 0.7243, 0.1816]], "relaxed_in": "r²SCAN", "starting_structure": "a calculated one from the Materials Project"}, "values": {"static_permittivity": 4.29, "electronic_permittivity": 2.82, "ionic_permittivity": 1.47, "refractive_index": 1.68, "principal_refractive_indices": [1.677, 1.677, 1.684], "birefringence": 0.007, "reflectance_below_the_gap": 0.064, "electronic_polarisability_Å3_per_formula_unit": 24.4, "static_permittivity_tensor": [[4.35, 0, 0], [0, 4.35, 0], [0, 0, 4.16]], "electronic_permittivity_tensor": [[2.81, 0, 0], [0, 2.81, 0], [0, 0, 2.83]], "born_charges_e": [{"site": "Ba", "mean": 2.71, "tensor": [[2.68, 0, 0], [0, 2.68, 0], [0, 0, 2.76]]}, {"site": "B1", "mean": 0.05, "tensor": [[0.15, 0.29, 0.19], [0.2, 0.14, 0.11], [0.04, -0.05, -0.14]]}, {"site": "B2", "mean": 0.04, "tensor": [[0.3, -0.16, -0.08], [0.03, -0.15, 0.02], [-0.09, 0.06, -0.04]]}, {"site": "B3", "mean": 0.05, "tensor": [[-0.05, 0.11, -0.29], [0.04, 0.03, -0.18], [-0.11, -0.15, 0.16]]}, {"site": "B4", "mean": 0.04, "tensor": [[-0.02, -0.01, 0.14], [0, -0.07, 0], [0.36, -0.08, 0.2]]}, {"site": "H1", "mean": -0.25, "tensor": [[-0.22, -0.22, -0.09], [-0.13, -0.39, -0.09], [-0.06, -0.11, -0.13]]}, {"site": "H2", "mean": -0.27, "tensor": [[-0.3, -0.18, 0.21], [-0.13, -0.21, 0.16], [0.13, 0.15, -0.3]]}, {"site": "H3", "mean": -0.28, "tensor": [[-0.56, -0.17, 0.04], [-0.2, -0.17, 0], [-0.06, -0.04, -0.12]]}, {"site": "H4", "mean": -0.28, "tensor": [[-0.18, 0.03, -0.1], [0.02, -0.09, 0.01], [-0.22, 0.06, -0.56]]}], "infrared_active_frequencies_cm-1": [43, 106, 111, 111, 139, 150, 160, 547, 548, 554, 558, 558, 594, 596, 599, 600, 600, 687, 688, 690, 690, 730, 733, 741, 761, 764, 765, 767, 773, 779, 780, 781, 785, 802, 806, 808, 813, 877, 883, 885, 910, 935, 936, 936, 955, 957, 959, 961, 961, 968, 990, 990, 998, 999, 1009, 1010, 1023, 1025, 1089, 1091, 1100, 2542, 2544, 2547, 2553, 2556, 2557, 2559, 2560, 2563, 2573, 2573, 2593], "permittivity_that_each_adds": [0.0, 0.13, 0.27, 0.84, 0.15, 0.0, 0.0, 0.0, 0.0, 0.0, 0.0, 0.0, 0.0, 0.0, 0.0, 0.0, 0.0, 0.0, 0.0, 0.0, 0.0, 0.0, 0.0, 0.0, 0.0, 0.0, 0.0, 0.0, 0.0, 0.0, 0.0, 0.0, 0.0, 0.0, 0.0, 0.0, 0.0, 0.0, 0.0, 0.0, 0.0, 0.0, 0.0, 0.0, 0.0, 0.0, 0.0, 0.0, 0.0, 0.0, 0.0, 0.0, 0.0, 0.0, 0.0, 0.0, 0.0, 0.0, 0.01, 0.0, 0.0, 0.0, 0.0, 0.01, 0.0, 0.0, 0.01, 0.02, 0.0, 0.0, 0.0, 0.0, 0.0], "other_optical_frequencies_cm-1": [95, 110, 156, 547, 599, 690, 695, 743, 760, 766, 773, 800, 813, 876, 913, 934, 954, 967, 997, 1000, 1104, 2554, 2563, 2569, 2594], "highest_polar_longitudinal_frequency_cm-1": 2594}, "ground_state": {"method": "r²SCAN", "program": "dft", "energy_above_hull_meV_per_atom": 0, "magnetic_order": "none"}, "notes_on_the_results": {"notes": ["Of the 1.47 that the ions add to the mean permittivity, 0.84 comes from the vibration at 111 cm⁻¹ (kinetic energy 50% Ba and 46% B), 0.27 from that at 111 cm⁻¹ (61% B, 28% Ba and 11% H) and 0.15 from that at 139 cm⁻¹ (65% B, 23% Ba and 12% H). The lowest vibration that adds 0.1 or more is at 106 cm⁻¹ (57% B and 38% Ba), and adds 0.13. The polar vibrations' mean frequency, weighted by what each adds and taken over inverse squares, is 115 cm⁻¹.", "The lowest optical vibration's kinetic energy is 58% Ba and 38% B, and the highest one's 91% H."]}, "run_times": {"this_property": ["r²SCAN DFPT Γ-point phonons, permittivity and Born charges with their ground state (50 atoms, 32 k-points, further k-points of its own for the field's response): 2.8 min on 16 vCPUs (Intel Xeon)."]}}